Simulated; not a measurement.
{"material": "amorphous Al₆₈Hf₂₇La₅ oxide", "family": "amorphous high-κ oxides", "design": {"base": "Al", "second": "La", "second_percent": 5, "third": "Hf", "third_percent": 27, "fourth": null, "fourth_percent": 0, "nitrogen": 0}, "nominal_atomic_percent": {"Al": 25.81, "Hf": 10.25, "La": 1.9, "O": 62.05}, "method": "The learned potential PET-MAD-S 1.6 cooled 6 melts of about 101 atoms (starting temperature 3800 to 4400 K) at 83 to 96 K/ps, with its pressure corrected to DFT's, to 45% of their starting temperature, and then to 300 K in a few ps. r²SCAN+rVV10 then relaxed each glass's atoms and volume at 0 K. Springs kept the hot anions from pairing. So fast a quench leaves more disorder than a real glass has, and the composition may really crystallise or unmix. VASP then calculated the cells in r²SCAN+rVV10 at one k-point, without spin. A cell counts as relaxed if no force is over 0.15 eV/Å. A learned potential proposes how the ions follow a strain or a field, and directions in which it slides are pinned. That can leave one cell's modulus a fifth too high. The moduli are Voigt's averages, an upper bound. Neighbours are counted within 1.32 times the cation's usual distance to its three nearest anions, and their means are over the cations. The mean bond length averages each kind of bond's median. The formation energy is from the elements' crystals and molecules, whose runs had their own cutoff and k-meshes, with no correction. The electrons' responses are plain r²SCAN's. The spectrum is of independent electrons on a finer mesh, with the empty bands raised by HSE06's shift. Tauc's line is fitted where α is 30,000 to 200,000 per cm, and no gap is given where it ends well below the cells' lowest transitions. The index is at 633 nm, from ε∞ in a finite field, with that spectrum's dispersion.", "check_against_measurements": {"summary": "Against measurements on dense films and bulk glasses of oxides and oxynitrides, this method's mean error, and its root-mean-square error in a change, were: density 1% low and 5% (45 cases); Young's modulus 18% low and 21% (29 cases); index 1% high and 3% (34 cases); dielectric constant κ 3% low and 37% (76 cases); Tauc gap 13% low and 23% (31 cases, and 1 with no value). Over amorphous materials of all sorts, they were 1% high and 2% for 50 bond lengths, and 1% high and 13% for 53 coordination numbers. No formation energy or thermal conductivity was compared.", "properties": {"density": {"bar": "met", "least_change_taken_as_resolved": "12%"}, "Young's modulus": {"bar": "missed, with an error in a change of 21% (23% among films), against a bar of 11% and 64% for predicting no change", "least_change_taken_as_resolved": "26%"}, "refractive index": {"bar": "missed, with an error in a change of 4.1% among films, against a bar of 3.5% and 19% for predicting no change", "least_change_taken_as_resolved": "7%"}, "dielectric constant κ": {"bar": "missed, with an error in a change of 37% (45% among films), against a bar of 15% and 90% for predicting no change", "least_change_taken_as_resolved": "57%"}, "Tauc gap": {"bar": "missed, with an error in a change of 23%, against a bar of 9% and 39% for predicting no change", "least_change_taken_as_resolved": "26%"}, "mean bond length": {"bar": "missed, with an error in a change of 2.7% among films, against a bar of 2% and 22% for predicting no change", "least_change_taken_as_resolved": "4%"}, "mean coordination number": {"bar": "missed, with an error in a change of 13% (15% among films), against a bar of 10% and 69% for predicting no change", "least_change_taken_as_resolved": "17%"}}}, "density_g_per_cm3": {"mean": 5.487, "standard_error": 0.052, "cells": 6}, "youngs_modulus_gpa": {"mean": 142.824, "standard_error": 5.541, "cells": 6}, "refractive_index": {"mean": 1.833, "standard_error": 0.007, "cells": 4}, "static_dielectric_constant": {"mean": 12.96, "standard_error": 0.791, "cells": 4}, "tauc_gap_ev": {"mean": 5.941, "standard_error": 0.092, "cells": 4}, "mean_coordination": {"mean": 5.213, "standard_error": 0.035, "cells": 6}, "mean_bond_length_angstrom": {"mean": 1.964, "standard_error": 0.003, "cells": 6}, "formation_energy_ev_per_atom": {"mean": -3.39, "standard_error": 0.007, "cells": 6}, "reuss_lower_bound_on_youngs_modulus_gpa": 115.911, "neighbours": {"Al": {"O": {"number": 4.577, "median_distance_angstrom": 1.809}}, "Hf": {"O": {"number": 6.258, "median_distance_angstrom": 2.098}}, "La": {"O": {"number": 8.083, "median_distance_angstrom": 2.564}}, "O": {"Al": {"number": 1.899, "median_distance_angstrom": 1.809}, "Hf": {"number": 1.032, "median_distance_angstrom": 2.098}, "La": {"number": 0.258, "median_distance_angstrom": 2.564}}}, "spectrum": {"note": "Near and below the gap it includes the defect states that so fast a quench leaves.", "photon_energy_ev": [4.9, 5.4, 5.9, 6.4, 6.9, 7.4, 7.9, 8.4, 8.9], "epsilon_2": [0.0, 0.001, 0.034, 0.209, 0.756, 1.521, 2.379, 2.86, 3.092]}, "notes_on_the_results": {"remarks": ["HSE06's highest filled and lowest empty levels at Γ, which may be a defect's, lie 5.51, 5.05, 5.65, 5.80 eV apart in the cells. It puts the six levels on each side of the gap 1.18 eV further apart, on average, than r²SCAN does.", "Tauc's line is fitted to the cells' mean r²SCAN spectrum of independent electrons, raised by that much, where α is 30,000 to 200,000 cm⁻¹. α first reaches 10,000 cm⁻¹ at 6.05 eV and 100,000 cm⁻¹ at 6.85 eV.", "The cells' own indices are 1.843, 1.813, 1.829, 1.845, and those cells' mean density is 5.449 g/cm³."]}, "run_times": ["melt and quench on the learned potential PET-MAD-S 1.6 (with VASP's single points, to correct its pressure), 6 runs (100 to 103 atoms): 7,038 to 7,740 s each on 4 vCPUs (AMD EPYC).", "r²SCAN+rVV10 relaxation in VASP, 6 runs (100 to 103 atoms): 276 to 855 s each on 16 vCPUs (AMD EPYC, Intel Xeon).", "r²SCAN response to a field in VASP, 4 runs (100 to 103 atoms): 744 to 2,358 s each on 16 vCPUs (AMD EPYC, Intel Xeon).", "r²SCAN+rVV10 force constants in VASP, 4 runs (100 to 103 atoms): 544 to 858 s each on 16 vCPUs (AMD EPYC).", "r²SCAN+rVV10 elastic constants in VASP, 6 runs (100 to 103 atoms): 715 to 1,342 s each on 16 vCPUs (AMD EPYC).", "HSE06 levels in VASP, 4 runs (100 to 103 atoms): 125 to 291 s each on 16 vCPUs (AMD EPYC, Intel Xeon).", "r²SCAN optical spectrum in VASP, 4 runs (100 to 103 atoms): 543 to 731 s each on 16 vCPUs (AMD EPYC)."]}